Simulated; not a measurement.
{"formula": "K2SiO3", "space_group": "P2_1/c", "property": "Bader charges", "method": {"name": "r²SCAN, with Bader's analysis of the density", "program": "our DFT code", "known_error": "In our tests on over 100 crystals, our DFT code's and VASP's mean charges of an element differed by 0.01 e in the median, and by about 0.3 e at most, in perchlorates, where our DFT code's match a calculation with all the electrons."}, "notes": ["Sites are numbered by element in the order of the structure's list, and are given only where an element's atoms differ by 0.05 e or more.", "A Bader charge is not an oxidation state: in a salt it's usually smaller, and in an alloy it also counts how the atoms share the space.", "Our own script averages the atoms' charges, and gives any maximum of the density on a bond between two like atoms of a non-metal or metalloid to those atoms.", "The remaining notes are on the crystal's structure and ground state.", "The gap in r²SCAN is typically 20 to 30% too narrow, by our tests."], "caution": "The crystal's structure or ground state is in some doubt; see the notes after the results.", "structure": {"cell": {"a": 6.264, "b": 12.772, "c": 15.737, "beta": 107.32}, "sites": [["K", "4e", 0.022, 0.1144, 0.4186], ["K", "4e", 0.1102, 0.1177, 0.8604], ["K", "4e", 0.1147, 0.6978, 0.3007], ["K", "4e", 0.2723, 0.5846, 0.5284], ["K", "4e", 0.3442, 0.5048, 0.7795], ["K", "4e", 0.4232, 0.6428, 0.9978], ["Si", "4e", 0.1724, 0.1187, 0.6359], ["Si", "4e", 0.2728, 0.1515, 0.102], ["Si", "4e", 0.4688, 0.2461, 0.2863], ["O", "4e", 0.0628, 0.5848, 0.8519], ["O", "4e", 0.101, 0.063, 0.114], ["O", "4e", 0.1317, 0.235, 0.5837], ["O", "4e", 0.2771, 0.7312, 0.6573], ["O", "4e", 0.2851, 0.0399, 0.5824], ["O", "4e", 0.3066, 0.1958, 0.3373], ["O", "4e", 0.3501, 0.143, 0.7371], ["O", "4e", 0.3932, 0.1306, 0.0276], ["O", "4e", 0.47, 0.17, 0.1997]], "relaxed_in": "r²SCAN", "starting_structure": "a measured one from the Crystallography Open Database"}, "values": {"mean_charges_e": {"K": 0.85, "Si": 3.29, "O": -1.67}, "charges_of_unlike_sites_e": {"O1": -1.64, "O2": -1.64, "O3": -1.71, "O4": -1.65, "O5": -1.64, "O6": -1.64, "O7": -1.71, "O8": -1.65, "O9": -1.71}, "mean_basin_volumes_Å3": {"K": 20.1, "Si": 2.9, "O": 18.6}}, "ground_state": {"method": "r²SCAN", "program": "our DFT code", "energy_above_hull_meV_per_atom": 5, "magnetic_order": "none"}, "notes_on_the_results": {"notes": ["The remaining notes are on the crystal's structure and ground state.", "The crystal lies 5 meV per atom above another structure of this formula, one built by analogy with a form of K₂CoO₃, in space group Cmce."]}, "run_times": {"this_property": ["Our DFT code, r²SCAN single point with Bader charges (72 atoms, 45 k-points): 47 s on 16 vCPUs (AMD EPYC)."]}}